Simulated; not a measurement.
{"formula": "Eu3Re2O10", "space_group": "C2/m", "property": "magnetic ground state among collinear orders", "method": {"name": "r²SCAN", "program": "dft", "known_error": "On compounds whose moments are Eu's in our tests, it told rightly whether a magnet has a net moment or is an antiferromagnet in 40 of 65, gave a net moment to 25 of the 51 antiferromagnets, and gave moments to all 6 that have no magnetic order. Its competing phases and elements may have used any of our builds. Put on one zero, their energies agreed within 0.13 meV per atom in nine of ten, but about one magnetic run in fifty ended in another state."}, "notes": ["The moments are spins alone, and a site's is that within a sphere whose radius is about 0.4 of its atom's shortest bond.", "A label such as Eu1 counts that element's sites, in the structure's order.", "The values with spin–orbit coupling rest on a further run, with no atom moved and the spins started along c. All the others leave it out.", "The polarisation is averaged over about 0.1 eV.", "r²SCAN can make the volume of a compound of divalent Eu 5% too small. It also binds trivalent Eu too weakly, by about 0.6 eV for each Eu atom beyond its usual error, in our test against measurement.", "r²SCAN can choose the wrong magnetic order in a metal."], "caution": "Some of these results are doubtful; see the notes after them.", "values": {"magnetic_order": "ferromagnetic", "kind_of_order_is_decided_in_this_method": false, "net_moment_μB_per_formula_unit": 19.0, "magnetisation_T": 1.15, "site_moments_μB": {"Eu1": 6.2, "Eu2": 6.22, "O1": -0.03, "O2": -0.06}, "spin_polarisation_at_fermi_level_percent": 100, "whole_band_gap_of_the_insulating_spin_eV": 1.14, "with_spin_orbit": {"sizes_of_spin_moments_μB": {"Eu": 6.18}, "net_spin_moment_μB_per_formula_unit": 18.93}, "without_it_on_the_same_k_points": {"sizes_of_spin_moments_μB": {"Eu": 6.21}, "net_spin_moment_μB_per_formula_unit": 19.0}, "list_of_orders": [{"order": "parallel spins", "energy_meV_per_magnetic_atom": 0}, {"order": "spins opposed in none of the Eu2–Eu2 pairs at 3.73 Å, none at 3.87 Å and half of the Eu1–Eu2 pairs at 4.06 Å", "energy_meV_per_magnetic_atom": 3.5}, {"order": "spins opposed in all of the Eu2–Eu2 pairs at 3.73 Å, all at 3.87 Å and half of the Eu1–Eu2 pairs at 4.06 Å", "energy_meV_per_magnetic_atom": 4.6}]}, "structure": {"cell": {"a": 7.737, "b": 7.656, "c": 7.1, "beta": 113.7}, "sites": [["Eu", "2a", 0, 0, 0], ["Eu", "4h", 0, 0.2563, 0.5], ["Re", "4i", 0.3615, 0, 0.8189], ["O", "4i", 0.0947, 0, 0.7188], ["O", "4i", 0.328, 0, 0.5279], ["O", "4i", 0.3498, 0, 0.089], ["O", "8j", 0.1276, 0.2631, 0.2088]], "relaxed_in": "r²SCAN", "starting_structure": "a guess, made by putting other elements into another crystal's structure, and relaxing or resizing it with learned potentials"}, "ground_state": {"method": "r²SCAN", "program": "dft", "energy_above_hull_meV_per_atom": 32}, "notes_on_the_results": {"notes": ["By their coarse meshes of k-points, the list's energies can be several meV off.", "Its Eu has a moment of about 6 μB, which marks it as trivalent, or nearly so. The real trivalent ion has no moment in its ground state, since its orbital moment, which is left out here, cancels its spin. r²SCAN also puts its one empty majority-spin 4f level at or just above the Fermi level, which closes any real gap or makes it far too narrow.", "The magnetic order is undecided, since the lowest states are too close to rank with confidence. One of them has opposed spins and no net moment, and the values are for another.", "This is the lowest state found from 13 collinear starts. The list's distances and energies, per Eu, are from rougher runs with fewer k-points, on the structure relaxed from parallel spins. With the full k-points, and relaxed only where that promised a gain, the best other state lies 3.6 meV per Eu higher. The list leaves out further states, from +5.0 up.", "It is a half-metal, with its gap in the minority spin. r²SCAN puts europium's filled 4f states too high, which often closes a gap, and then makes its magnetic order and spin polarisation unreliable. In that functional the crystal's electrons nearly fill whole bands, so the real one may well be a semiconductor."]}}